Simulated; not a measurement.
{"fragment": "MoHCp", "formula": "MoC5H6", "abbreviations": {"Cp": "cyclopentadienyl, C5H5"}, "face": "Mo₃Si(110)", "about": "Part of a network of reactions for the thermal atomic layer deposition of Mo3Si on itself. The slab was cut from the crystal at rev-vdW-DF2's lattice (a = 4.891 Å), and is 6.7 Å thick, with its lowest 44% of atoms held and Si outermost. In rev-vdW-DF2 it had the lowest surface energy of 15 endings of 5 low-index faces that aren't polar, each in its smallest cell, at chemical potentials midway between those of the film's equilibria with its two neighbouring solids. In rev-vdW-DF2's tests of this slab with Cl, CO and an adatom, a finer k-mesh than the energies' moved an energy of adsorption by up to 0.008 eV (0.5%), a wider cell (where the site was the same) by 0.005 eV (0.3%), and more held layers by 0.05 eV (3.1%), where the percentages are of those energies' mean size.", "method": "Plane-wave PAW DFT. rev-vdW-DF2 made the structures and vibrations, from starts that learned potentials proposed, and r²SCAN+rVV10, optB88-vdW and RPBE are single points on those structures. optB88-vdW is close kin to rev-vdW-DF2, so their agreement shows little, and RPBE has no dispersion, so it binds large fragments too weakly. A star marks what is adsorbed. Each fragment is alone in its cell on a clean face, where a film that grows is crowded and rough. Energies are electronic, with no zero-point energy unless they say so. The slab is Mo48Si24, with its lowest 32 atoms held, in a cell of 1.35 nm² by 25 Å, with a dipole correction. Its k-mesh is 2×2 shifted for structures and 3×3 shifted for energies, which are extrapolated from a Gaussian smearing of 0.2 eV. Each energy had a search for lower electronic states. rev-vdW-DF2's also tested for a magnet, and the other methods have spin only where it found one. Free molecules and solids were relaxed in rev-vdW-DF2 too, in cells and meshes of their own, and each method has one cutoff for them and the slab. Atoms count as bonded within 1.22 times the sum of their covalent radii plus 0.1 Å, and hollows of different stacking aren't told apart. Wavenumbers are with the slab held still, so by the reduced mass the stretch of a bond to one of its atoms is too low, by up to about half where that atom is much the lighter.", "search": "The learned potential PET-MAD relaxed 112 starts, which were made by docking it at random sites. It then tried 96 changes to the lowest. Another learned potential relaxed 144 more starts. DFT relaxed 5 of the proposed structures.", "known_errors": ["Against 9 binding energies of H, O and small molecules on Ru, Rh and Ir, derived from measurements, the mean absolute error was 0.33 eV (29% of the mean size) in rev-vdW-DF2, 0.49 (43%) in r²SCAN+rVV10, 0.33 (29%) in optB88-vdW and 0.29 (25%) in RPBE. In rev-vdW-DF2, all of them were too strong. RPBE's error is mostly that of NH₃ and two alkanes, which it binds too weakly or not at all. In rev-vdW-DF2, 7 differences between them of over 0.2 eV (0.61 on average) were 25% off, and 100% had the right sign. So rev-vdW-DF2 missed our pass mark (0.2 eV and 25%, with differences under 50% off and 85% right in sign). Trends between faces are barely tested. No measured case had a halogen, a precursor or a large ligand, or was on Mo or a compound.", "In all 26 whole reactions that were checked against tabulated enthalpies (of metal halides, carbonyls and RuO₄), all four methods put the way from the gaseous precursor to the film too far uphill, by a mean 1.6 to 1.9 eV a molecule (47% to 57% of the mean size). Their spread doesn't show this error, and how it's shared among the steps is unknown.", "A random 75 early fragments were searched again, about three times as hard and from another seed. In rev-vdW-DF2 that found a state over 0.1 eV lower (3% of a mean formation energy) in 6 of them, by at most 0.8 eV. The larger ones among them had had about 50 to 65 starts on PET-MAD, where later ones have 112."], "first_starts_that_became_something_else_on_PET-MAD": {"MoH(CHCHCHCHCH)*": 1}, "formation_energy_eV": {"reaction": "Mo(solid) + 5 CH4(g) → MoH(Cp)* + 7 H2(g)", "rev-vdW-DF2": 4.01, "r²SCAN+rVV10": 4.6, "optB88-vdW": 4.05, "RPBE": 5.38, "range": "1.37 eV, 30% of their mean size (0.59 eV without RPBE)", "signs": "agree"}, "in_rev-vdW-DF2": {"bonded": "Mo to 3 Mo and 2 Si; H to 1 Mo", "bonds_to_the_slab_Å": {"Mo1–Si(s)": [2.5, 2.54], "Mo1–Mo(s)": [2.72, 2.9, 3.3], "H12–Mo(s)": [1.91]}, "own_bonds_Å": {"Mo1–C2": 2.36, "Mo1–C4": 2.33, "C2–C4": 1.43, "Mo1–C6": 2.3, "C4–C6": 1.43, "Mo1–C8": 2.31, "C6–C8": 1.44, "Mo1–C10": 2.35, "C2–C10": 1.44, "C8–C10": 1.42, "Mo1–H12": 1.81}, "bader_charge_e": 0.09, "bader_charges_e": {"Mo1": 0.73, "C2": -0.13, "C4": -0.12, "C6": -0.12, "C8": -0.13, "C10": -0.12}, "work_function_eV": {"clean": 4.7, "with_it": 4.12}, "d_band_centre_of_the_bonded_atoms_when_clean_eV": -0.36, "largest_move_of_a_slab_atom_Å": 0.11, "wavenumbers_cm-1": "50 63 82 114 147 175 325 347 363 461 579 582 785 798 811 814 817 879 891 981 995 1040 1045 1098 1220 1239 1342 1348 1397 1406 1415 3107 3134 3139 3148 3155", "poses_and_their_eV_above_it_on_the_structures_mesh": [["Mo to 3 Mo and 2 Si; H to 1 Mo", 0.0], ["Mo to 4 Mo and 2 Si", 0.03], ["Mo to 2 Mo and 2 Si; H to 1 Mo", 0.18]], "structure_Å": "Mo1 0.00 0.00 1.19; C2 -1.82 -0.37 2.65; H3 -2.83 -0.62 2.32; C4 -1.32 0.95 2.86; H5 -1.89 1.87 2.75; C6 0.02 0.83 3.33; H7 0.68 1.66 3.58; C8 0.35 -0.56 3.40; H9 1.30 -0.98 3.73; C10 -0.79 -1.30 2.99; H11 -0.88 -2.39 2.98; H12 1.60 0.83 1.32; Mo(s) 1.25 -1.42 -1.51; Mo(s) -0.78 -0.02 -1.60; Mo(s) 1.67 1.27 -0.53; Si(s) -0.74 2.11 0.07; Si(s) -0.72 -2.16 0.06"}, "run_times": ["a search for a fragment's poses with the learned potential PET-MAD (84 atoms): 1,348 s on 16 vCPUs (Intel Xeon).", "relaxations with a learned potential, and not DFT (84 atoms): 26 s on one shared H100.", "rev-vdW-DF2 relaxation of a slab, 6 runs (72 to 84 atoms): 31 to 1,324 s each on 16 vCPUs (AMD EPYC, Intel Xeon).", "rev-vdW-DF2 single point on a slab, with a search for lower electronic states, 4 runs (72 to 84 atoms): 15 to 1,172 s each on 16 vCPUs (AMD EPYC, Intel Xeon).", "r²SCAN+rVV10 single point on a slab, with a search for lower electronic states, 2 runs (72 to 84 atoms): 108 to 139 s each on 16 vCPUs (AMD EPYC).", "optB88-vdW single point on a slab, with a search for lower electronic states, 2 runs (72 to 84 atoms): 43 to 84 s each on 16 vCPUs (AMD EPYC, Intel Xeon).", "RPBE single point on a slab, with a search for lower electronic states, 2 runs (72 to 84 atoms): 35 to 50 s each on 16 vCPUs (AMD EPYC).", "rev-vdW-DF2 force constants of an adsorbate by finite differences in the DFT code, 2 runs (84 atoms): 792 to 2,033 s each on 16 vCPUs (AMD EPYC, Intel Xeon)."]}